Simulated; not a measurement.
{"formula": "SrPd9Ge3", "space_group": "C2/m", "property": "optical response and colour of a metal", "method": {"name": "r²SCAN", "program": "dft", "known_error": "In our tests on 21 metals, its reflectance near 633 nm missed the measured one by 4 percentage points in the median, but by 19 to 28 in copper, TiN and AuAl₂, and in an earlier test by 38 in VN."}, "notes": ["The spectrum is that of independent particles, without local fields or spin–orbit coupling. The free electrons' damping isn't calculated, but taken as 0.1 eV. The transitions between bands are smeared by 0.1 eV, and their lifetimes, which would smooth peaks and dips, are left out.", "A reflectance is a flat surface's at normal incidence, and the colour is that of its mirror reflection in daylight. They and ε are means over polarisations. The film is free-standing and has that mean ε, and the sunlight is AM1.5G. The sphere is far smaller than the wavelength, and a value for a range is a mean over photon energy.", "The lowest plasmon is taken as the first energy at which ε₁ rises through zero with an ε₂ under 2, or under 5 if that zero is sharp."], "structure": {"cell": {"a": 5.304, "b": 13.135, "c": 6.481, "beta": 109.15}, "sites": [["Sr", "2a", 0, 0, 0], ["Pd", "2c", 0, 0, 0.5], ["Pd", "8j", 0.0848, 0.3873, 0.2278], ["Pd", "8j", 0.1273, 0.1814, 0.3287], ["Ge", "2d", 0, 0.5, 0.5], ["Ge", "4e", 0.25, 0.25, 0]], "relaxed_in": "r²SCAN", "starting_structure": "a calculated one from the Alexandria database"}, "values": {"unscreened_plasma_energy_of_free_electrons_eV": 3.48, "least_unscreened_plasma_energy_over_polarisations_eV": 2.97, "polarisation_of_plasmon_and_onset": "in the direction in which the crystal conducts best", "lowest_plasmon_eV": null, "interband_onset_eV": null, "reflectance_percent": {"450 nm": 52, "550 nm": 58, "633 nm": 61, "650 nm": 61}, "permittivity_at_633_nm": {"ε1": -6.7, "ε2": 20}, "interband_ε2": {"0.5 eV": 79, "0.75 eV": 49, "1 eV": 39, "1.25 eV": 34, "1.5 eV": 26, "2 eV": 19, "3 eV": 10, "5 eV": 5.5}, "plasmonic_quality_−ε1/ε2_at_633_nm": 0.34, "colour_CIELAB": {"L*": 81, "a*": 1, "b*": 5, "C*": 6}, "sunlight_absorbed_by_an_opaque_piece_percent": 38, "daylight_through_a_10_nm_film_percent": 27, "width_of_hyperbolic_range_eV": 0.0, "absorption_of_a_small_sphere_in_water_um2_per_um3": {"400 to 700 nm": 20, "700 to 1350 nm": 4.9}, "mean_interband_ε2_from_800_to_2500_nm": 42}, "ground_state": {"method": "r²SCAN", "program": "dft", "energy_above_hull_meV_per_atom": 88, "magnetic_order": "none"}, "notes_on_the_results": {"notes": ["The free electrons' plasma energy is 3.48 eV (3.9 at 54° from c, 3.5 at 35° from a and 3.0 along b). The plasmon is given for light polarised in the direction in which the crystal conducts best. That polarisation's ε₁ first rises through zero at 5.68 eV, but with an ε₂ of 4.5 that is too damped to count as a plasmon. With such a loss a zero counts only if its width is under a fifth of its energy, and this one's width is more than that energy. That polarisation has no plasmon up to 24 eV.", "For light polarised in the direction in which the crystal conducts best, the ε₂ of the transitions between bands is already over 1 at 0.3 eV, the lowest energy that is looked at, so no onset is given.", "The absorption of a small sphere of it in water has no strong, clear peak between 0.5 and 5 eV, but rises to 77 μm² per μm³ by 5 eV. The sphere's plasmon needs ε₁ near −3.5 and a small ε₂.", "From 5.42 eV to 8 eV, the highest that is looked at, ε₁ is negative for one polarisation and positive for another, and that is the widest of several such stretches. But to count as hyperbolic it has to be larger in size than ε₂ in both, and no such range is 0.05 eV wide. Within that stretch it comes nearest at 6.92 eV, where ε is −0.71 + 4.5i at 7° from a and 0.48 + 3.8i along b."]}, "run_times": {"this_property": ["r²SCAN single point with independent-particle optics (13 atoms, 320 k-points, 223 bands, k·p interpolation between the k-points): 2.7 min on 16 vCPUs (Intel Xeon)."]}}